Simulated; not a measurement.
{"formula": "Mg2SnGeP4", "space_group": "I-4", "property": "core-level shift in X-ray photoemission", "of": {"line": "P 2p", "reference": "CoP, in space group 62"}, "method": {"name": "r²SCAN without spin–orbit coupling, with a core electron taken out of one atom in a supercell of 64 atoms, and the valence electrons relaxed (ΔSCF). Our own script subtracts the reference crystal's result", "program": "VASP 6.6.1, with our DFT code and pydefect 0.10.1 for a charged supercell's images", "known_error": "In our tests on 31 lines of mostly covalent crystals with a gap and no oxygen or halogen, it missed the measured shifts by 0.3 eV on average, usually too high, and by about 0.9 in diamond, AlN and ZnS, while in ionic oxides most shifts were about 1 eV too high."}, "notes": ["The hole leaves the supercell charged. The screening part includes a correction of +0.22 eV for its periodic images, with the electrons' permittivity of 8.1 to 8.7 that our DFT code gives in r²SCAN.", "Counted from the valence band's top, as the known error's measurements of such crystals are too, a shift tells as much of that top as of the atom's charge. Counted from the Fermi level, as most spectra are, the line would lie higher by up to that top's real distance from the conduction band. The top is r²SCAN's, whose error differs between kinds of state, so a small shift between two crystals with unlike tops may be the functional's.", "A positive shift is a higher binding energy than the reference's. The initial-state part is from the level's depth in the ground state, and the screening part is positive where the hole is screened less well than in the reference. Satellites, vibrations and surfaces are left out.", "The level's depth is from the crystal's own cell, and the screening part from two runs of the supercell with the same settings, with the hole and without. There the hole's atom is a species of its own, and the others may have softer PAW files.", "The reference was calculated at its measured structure.", "The remaining notes are on the crystal's structure and ground state.", "The gap in r²SCAN is typically 20 to 30% too narrow, by our tests."], "values": {"binding_energy_from_the_valence_band_top_eV": 127.42, "binding_energy_shift_eV": -2.08, "initial_state_part_eV": -2.58, "screening_part_eV": 0.5, "counted_from": "the valence band's top", "reference_counted_from": "the Fermi level"}, "structure": {"cell": {"a": 5.827, "c": 11.085}, "sites": [["Mg", "2a", 0, 0, 0], ["Mg", "2c", 0, 0.5, 0.25], ["Sn", "2b", 0, 0, 0.5], ["Ge", "2d", 0, 0.5, 0.75], ["P", "8g", 0.2329, 0.2652, 0.6309]], "relaxed_in": "r²SCAN", "starting_structure": "a calculated one from the Open Quantum Materials Database"}, "ground_state": {"method": "r²SCAN", "program": "our DFT code", "energy_above_hull_meV_per_atom": 7, "magnetic_order": "none"}, "run_times": {"this_property": ["Our DFT code, r²SCAN DFPT permittivity and Born charges with their ground state (8 atoms, 5×5×5 k-mesh, further k-points of its own for the field's response): 25 s on 16 vCPUs (AMD EPYC).", "pydefect, image-charge correction: 2 s on 4 vCPUs (AMD EPYC).", "Its runs, timed or not, include those on its reference."]}}